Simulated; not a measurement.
{"formula": "BiRuO5", "space_group": "P1", "property": "a calculation that gave no result", "of": {"calculation": "a fit to the energies of spin orders", "settings": {"transition": "Néel"}}, "method": {"name": "a fit to the energies of spin orders, for the crystal as relaxed in r²SCAN+rVV10", "program": "The DFT code for the ground state"}, "notes": ["The remaining notes are on the crystal's structure and ground state.", "The ground state's two gaps alone don't show whether spin–orbit coupling has inverted the bands.", "Without a U, the gap in r²SCAN+rVV10 of a compound with moments on an open d shell can be several times too narrow.", "The magnetic orders were compared without spin–orbit coupling, which is strong on Ru, and can change which is lowest.", "r²SCAN+rVV10 can choose the wrong magnetic order, or give one to a crystal that really has none."], "caution": "The crystal's structure or ground state is in some doubt; see the notes after the results.", "structure": {"cell": {"a": 5.632, "b": 5.713, "c": 8.092, "alpha": 111.01, "beta": 90.32, "gamma": 113}, "sites": [["Bi", "1a", 0, 0, 0], ["Bi", "1a", 0.4127, 0.7757, 0.6358], ["Ru", "1a", 0.4056, 0.6367, 0.0677], ["Ru", "1a", 0.7871, 0.3442, 0.5823], ["O", "1a", 0.0793, 0.3418, 0.5019], ["O", "1a", 0.0512, 0.743, 0.7529], ["O", "1a", 0.2399, 0.3286, 0.8787], ["O", "1a", 0.259, 0.4753, 0.215], ["O", "1a", 0.2801, 0.8886, 0.1281], ["O", "1a", 0.5765, 0.0014, 0.4353], ["O", "1a", 0.6277, 0.5061, 0.5052], ["O", "1a", 0.5832, 0.8164, 0.8846], ["O", "1a", 0.7112, 0.2635, 0.7703], ["O", "1a", 0.7385, 0.7283, 0.1396]], "relaxed_in": "r²SCAN+rVV10", "starting_structure": "a calculated one from the Alexandria database"}, "ground_state": {"method": "r²SCAN+rVV10", "program": "dft", "energy_above_hull_meV_per_atom": 159, "magnetic_order": "antiferromagnetic"}, "notes_on_the_results": {"notes": ["The calculation in r²SCAN+rVV10 gave no ordering temperature. The couplings were to be fitted to the energies of collinear orders. 15 runs were made, in cells of up to 28 atoms, of which 2 are left out, for moments that changed their sizes or directions. The k-meshes have 48 to 90 points. That leaves too few to fix the couplings, so there are no values. Spins that turn over or change size with their order don't follow a Heisenberg model.", "The remaining notes are on the crystal's structure and ground state.", "The crystal's relaxation moved far from the starting structure."]}, "run_times": {"this_calculation": ["r²SCAN+rVV10 single point, 17 runs (spin-polarised): from 14 s (14 atoms, 90 k-points) to 40 s (28 atoms, 60 k-points) on 16 vCPUs (AMD EPYC), summing to 7.8 min."]}}